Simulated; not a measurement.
{"formula": "K2Mn(SO4)2·2H2O", "space_group": "P-1", "property": "relaxed structure and ground state", "method": {"name": "PBEsol", "program": "VASP 6.6.1", "in_general": "The crystal is relaxed with density functional theory in VASP, a plane-wave PAW code, using PBEsol, a GGA functional, with spin. DFT starts from a learned potential's guess (PET-MAD or PET-OMat) where that lies near the starting structure, and from the starting structure too where the guess goes far. A few collinear magnetic orders are tried wherever a moment survives, and the relaxation keeps the starting symmetry unless such an order lowers it. All this is at 0 K, for perfectly ordered crystals, without zero-point energy, spin–orbit coupling, a Hubbard U or long-range dispersion forces. VASP gives the energies, forces and stresses, and our own optimiser moves the atoms and the cell, with the stress corrected for the finite cutoff."}, "values": {"volume_Å3_per_atom": 11.84, "density_g_per_cm3": 2.67, "formation_energy_eV_per_atom": -1.548, "band_gap_eV": 2.43, "least_direct_gap_eV": 2.43, "magnetic_order": "antiferromagnetic", "net_spin_moment_μB_per_formula_unit": 0.0, "largest_atomic_spin_moment_μB": 4.13}, "structure": {"cell": {"a": 6.514, "b": 7.39, "c": 10.686, "alpha": 72.42, "beta": 74.09, "gamma": 69.02}, "sites": [["K", "2i", 0.2037, 0.2469, 0.1009], ["K", "2i", 0.2691, 0.7364, 0.4309], ["Mn", "2i", 0.2463, 0.0355, 0.7498], ["H", "2i", 0.1586, 0.4311, 0.7112], ["H", "2i", 0.2614, 0.6677, 0.8667], ["H", "2i", 0.379, 0.6809, 0.7113], ["H", "2i", 0.3659, 0.3319, 0.7927], ["S", "2i", 0.2637, 0.7769, 0.0742], ["S", "2i", 0.2622, 0.2302, 0.4118], ["O", "2i", 0.0625, 0.3677, 0.357], ["O", "2i", 0.1125, 0.8722, 0.1858], ["O", "2i", 0.1582, 0.6561, 0.039], ["O", "2i", 0.1877, 0.1146, 0.5482], ["O", "2i", 0.2393, 0.7373, 0.7736], ["O", "2i", 0.2918, 0.3149, 0.7278], ["O", "2i", 0.3089, 0.9386, 0.9552], ["O", "2i", 0.3905, 0.0852, 0.3238], ["O", "2i", 0.4101, 0.3401, 0.4178], ["O", "2i", 0.4791, 0.6505, 0.1171]], "relaxed_in": "PBEsol", "starting_structure": "a measured one from the Crystallography Open Database", "before_relaxation": {"space_group": "P-1", "cell": {"a": 6.574, "b": 7.332, "c": 10.7, "alpha": 72.89, "beta": 73.91, "gamma": 69.77}, "sites": [["K", "2i", 0.2094, 0.2512, 0.0997], ["K", "2i", 0.265, 0.734, 0.4267], ["Mn", "2i", 0.2475, 0.0274, 0.7495], ["H", "2i", 0.181, 0.409, 0.7205], ["H", "2i", 0.271, 0.668, 0.841], ["H", "2i", 0.335, 0.685, 0.718], ["H", "2i", 0.337, 0.327, 0.7836], ["S", "2i", 0.254, 0.7761, 0.0755], ["S", "2i", 0.2665, 0.2269, 0.4162], ["O", "2i", 0.0743, 0.3671, 0.363], ["O", "2i", 0.1087, 0.8808, 0.1824], ["O", "2i", 0.1417, 0.6583, 0.0441], ["O", "2i", 0.1894, 0.1053, 0.5476], ["O", "2i", 0.238, 0.7229, 0.7717], ["O", "2i", 0.2877, 0.3141, 0.7306], ["O", "2i", 0.3091, 0.9291, 0.9554], ["O", "2i", 0.3931, 0.089, 0.3244], ["O", "2i", 0.412, 0.3316, 0.4296], ["O", "2i", 0.4595, 0.6484, 0.1208]]}}, "measured": ["Measured at an unlisted temperature: a = 6.574 Å, b = 7.332 Å, c = 10.700 Å, α = 72.89°, β = 73.91° and γ = 69.77° (Zeitschrift für Kristallographie 217, 242, 2002; COD 8103745). The relaxed volume is 0.8% smaller. In the measured cell, the relaxed fractional coordinates put every atom but H within 0.13 Å of its measured place, and every H within 0.28 Å. A measured place of H is often rough, above all where it was found with X-rays, which hardly see H and put it too near the atom that it is bonded to."], "notes_on_the_results": {"notes": ["Relaxed K₂Mn(SO₄)₂·2H₂O: space group P-1, 38 atoms in the primitive cell, 11.84 Å³ per atom, 2.67 g/cm³", "Neighbours: K1 has 9 O at 2.72 to 2.94 Å. K2 has 8 O (7 at 2.75 to 2.86 and 1 at 3.22 Å) [1 more O at 3.42 Å]. Mn has 6 O at 2.13 to 2.21 Å [MnO₆ octahedron, angles 85 to 96°]. H1 and H2 have 1 O at 0.99 to 1.00 Å, and face 1 O at 1.77 to 1.79 Å (O–H···O 147 to 167°). H3 and H4 have 1 O at 1.00 Å, and face 1 O at 1.63 to 1.66 Å (O–H···O 162 to 172°). S1 and S2 have 4 O at 1.48 to 1.51 Å. O1, O3 and O9 have 1 S at 1.48 to 1.49 Å and 2 K at 2.77 to 2.94 Å. O2, O7 and O8 have 1 S at 1.50 to 1.51 Å, 1 Mn at 2.16 to 2.21 Å (S–O–Mn 132 to 135°) and 2 K at 2.72 to 2.94 Å. O4 has 1 S at 1.50 Å, 1 Mn at 2.16 Å (S–O–Mn 140°) and 2 K at 2.75 and 3.22 Å. O5 and O6 have 2 H at 0.99 to 1.00 Å (108 to 110° apart), 1 Mn at 2.13 to 2.16 Å and 1 K at 2.81 to 2.86 Å. O10 has 1 S at 1.49 Å and 1 K at 2.77 Å. The shortest K–S distance is 3.36 Å, K–Mn 3.88 Å and K–K 3.90 Å.", "DFT ends in this structure both from the starting structure and from a learned potential's guess.", "Formation energy: −1.548 eV per atom, from bcc K (space group Im-3m), α-Mn (space group I-43m, taken as ferrimagnetic, unlike the real metal), H₂ molecules, orthorhombic S₈ (space group Fddd) and O₂ molecules.", "Magnetism: antiferromagnetic, with no net moment. Spins are opposed in all of the Mn–Mn pairs at 5.41 Å and in all at 5.52 Å. The spins form alternating (001) layers, 5.0 Å apart. The moments within atomic spheres, whose radii are about 0.4 of each atom's shortest bond and so grow with it, are Mn ±4.13 μB.", "This is the lowest state found from 11 collinear starts. On the structure relaxed from parallel spins, rougher runs with fewer k-points give the states these energies in meV per Mn, by the share of Mn–Mn pairs that are opposed: this order (all at 5.41 Å, all at 5.52 Å, none at 6.51 Å and none at 7.39 Å), −6.2; all at 5.41 Å, all at 5.52 Å, all at 6.51 Å and none at 7.39 Å, −5.1; none at 5.41 Å, all at 5.52 Å, none at 6.51 Å and none at 7.39 Å, −4.8; all at 5.41 Å, none at 5.52 Å, none at 6.51 Å and none at 7.39 Å, −4.8; parallel, 0. With the full k-points, and relaxed only where that promised a gain, this state lies 6.1 meV per Mn below parallel spins. Relaxing this order promised next to no gain, so its structure is the one to which the parallel start relaxed. The list leaves out further states, from −1.7 up.", "Band gap (PBEsol): 2.43 eV, direct, at the zone-boundary point k = (0.5, 0.5, 0). The conduction bands are as low at the zone-boundary point k = (0.5, 0.5, 0.5), to within 0.01 eV. Here k is in the reciprocal axes of the conventional cell."]}, "run_times": {"this_calculation": ["The learned potential PET-OMat, first guess at the structure, which DFT may not use (38 atoms): 15 s on 4 vCPUs (Intel Xeon).", "VASP, PBEsol single point, 21 runs (spin-polarised): from 80 s (38 atoms, 12 k-points, light settings) to 11 min (76 atoms, 9 k-points, light settings) on 32 vCPUs, summing to 2.1 h.", "The learned potential PET-OMat, finite-difference Hessian to precondition DFT's relaxation, 2 runs (38 atoms): 22 to 24 s each on 4 vCPUs (AMD EPYC).", "VASP, PBEsol relaxation, 2 runs (38 atoms, 12 k-points, spin-polarised): 10 min (6 steps) and 54 min (25 steps) on 32 vCPUs.", "VASP, PBEsol single point with band energies (38 atoms, 48 k-points, bands at 162 k-points, spin-polarised): 46 min on 32 vCPUs (AMD EPYC).", "Together these used 126 vCPU-hours."]}}